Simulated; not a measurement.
{"formula": "HfS2", "space_group": "P-3m1", "property": "a dopant's or impurity's charge states, levels and formation energy", "of": {"defect": "C on S's site"}, "series": ["Guests on S's site in HfS2 (P-3m1)", "C on S's site in different crystals"], "results": {"r²SCAN+rVV10": {"method": {"name": "r²SCAN+rVV10 supercell at one k-point, searched from several starting structures in PBEsol, corrected for its size, and set against HSE06's band edges, with the energies of the states that are stable or nearly so from a larger supercell of 108 atoms at four k-points", "program": "VASP 6.6.1 for the supercells and the alignment of the band edges, and our DFT code for the host's permittivities, gap in HSE06 and competing phases, with our own scripts for the search, the relaxations and the size correction", "known_error": "As it's run here, against 16 measured levels of s and p elements on a site (12 in Si or Ge), this method was 0.09 eV off on average, or 7% of the gap (34% at worst), where guessing mid-gap is 31% off. That passed our mark. It gave no value for 2 more. The tests of the method as it's run here weren't blind: the calculation, and our rules for which values count, were refined after results on those cases had been seen, though nothing was fitted to them. Formation energies were checked only for 8 interstitial 3d metals in Si, and were 0.43 eV (16%) from measured ones on average, and mostly too low.", "formation_energies": "They are VASP's, all lowered by 0.02 eV, which is our DFT code's difference from it on single points at a charge of −2, each with its own elements. That is because VASP's PAW files here are lighter."}, "values": {"host_band_gap_in_HSE06_eV": 1.85, "stable_charges": [2, 1, -2], "further_charges_may_be_stable": true, "transition_levels": [{"charges": "+2/+1", "above_valence_band_eV": 0.57, "below_conduction_band_eV": 1.28}, {"charges": "+1/-2", "above_valence_band_eV": 0.73, "below_conduction_band_eV": 1.13}], "formation_energy_with_fermi_level_at_valence_band_top_eV": {"+2": 2.55, "+1": 3.12, "0": 3.91, "-1": 4.58, "-2": 5.3}, "formation_energy_with_fermi_level_in_mid_gap_eV": 3.44, "growth_for_these_energies": {"favours_the_defect": "most", "chemical_potentials_from_elements_at_0_K_eV": {"C": 0.0, "S": -1.57}, "in_equilibrium_with": ["elemental C", "solid Hf₃C₂S from OQMD"]}, "unpaired_electrons": {"+2": 0, "+1": 1, "-2": 0}, "capture_of_a_carrier": {"check_of_the_relaxation_energy": {"method": "r²SCAN+rVV10 in VASP, on its own structures, corrected for each cell's size", "in_the_first_supercell_at_one_k_point_eV": 0.49, "in_108_atoms_with_four_k_points_eV": 0.48}, "charge_before": 1, "captures": "electron", "zero_phonon_line_eV": 1.07, "relaxation_energy_eV": 0.49, "mean_phonon_energy_meV": 37, "huang_rhys_factor": 13.3, "classical_barrier_to_nonradiative_capture_eV": 0.17, "emission_peak_if_radiative_eV": 0.58, "emission_width_at_300_K_eV": 0.4}}, "bader_charges": {"method": "Bader's partition of r²SCAN+rVV10's density in our DFT code, on VASP's structures and spins, in units of e. They are usually much smaller than formal charges.", "by_the_cell's_charge": {"+2": {"guest": -0.98, "atom_that_it_replaces": -1.12, "nearest_neighbours": [{"element": "Hf", "count": 2, "mean_charge": 2.19, "in_the_perfect_crystal": 2.25}, {"element": "S", "count": 2, "mean_charge": -0.55, "in_the_perfect_crystal": -1.12}]}, "+1": {"guest": -1.15, "atom_that_it_replaces": -1.12, "nearest_neighbours": [{"element": "Hf", "count": 2, "mean_charge": 2.19, "in_the_perfect_crystal": 2.25}, {"element": "S", "count": 1, "mean_charge": -0.51, "in_the_perfect_crystal": -1.12}]}, "−2": {"guest": -1.73, "atom_that_it_replaces": -1.12, "nearest_neighbours": [{"element": "Hf", "count": 3, "mean_charge": 2.15, "in_the_perfect_crystal": 2.25}]}}}, "second_code": {"method": "Our DFT code repeated the stable states in r²SCAN+rVV10 as single points on VASP's structures and spins, with its own PAW files and its own energies of the elements. It then searched each for a lower electronic state, with the spin free and the atoms held. The structures, the band edges, any change in a larger supercell and any hydrogen-like estimate are taken from the first calculation, so those aren't checked.", "levels_above_valence_band": {"(+2/+1)": {"VASP_eV": 0.57, "dft_eV": 0.57, "difference_as_percent_of_the_gap": -0.1}, "(+1/−2)": {"VASP_eV": 0.73, "dft_eV": 0.7, "difference_as_percent_of_the_gap": -1.6}}, "formation_energy_from_the_elements_in_mid_gap": {"VASP_eV": 5.03, "dft_eV": 5.01, "difference_as_percent": -0.5}, "search_by_charge": {"+2": "It found no state more than 0.05 eV lower.", "+1": "It found no state more than 0.05 eV lower.", "−2": "It found no state more than 0.05 eV lower."}}, "g0w0": {"method": "Our DFT code ran G₀W₀ from r²SCAN, without spin–orbit coupling, on the host's own cell, with a k-mesh of 5×5×3, and on the defect's closed shells, with the supercell's 54 sites and one k-point. A closed shell's quasiparticle gives the level with the atoms held, and our own code corrects that for the cell's size, taking its charge as a point. VASP's energy of the relaxation that follows is added where an electron leaves, and subtracted where one arrives. A level that takes several electrons at once is the mean of its steps. These levels weren't converged in the cell's size or checked against measurements, and a d or f level can depend strongly on the functional from which G₀W₀ starts.", "host's_gap_eV": 2.15, "levels": {"(+2/+1)": {"r²SCAN+rVV10's_level_as_percent_of_HSE06's_gap": 31, "G₀W₀'s_level_above_its_valence_band_eV": 0.76, "as_percent_of_its_gap": 35, "steps": [{"from_charge": 2, "to_charge": 1, "G₀W₀'s_level_with_the_atoms_held_eV": 1.71, "r²SCAN+rVV10's_relaxation_energy_eV": 1.08, "change_in_a_larger_supercell_eV": 0.14}]}}}}, "HSE06": {"method": {"name": "HSE06 supercell at one k-point, with the atoms relaxed from where r²SCAN+rVV10 left them after a search in PBEsol, and corrected for its size, with r²SCAN+rVV10's changes of energy in a larger supercell of 108 atoms at four k-points", "program": "Our DFT code, after the semilocal runs in VASP 6.6.1, with our own scripts for the search, the relaxations and the size correction", "known_error": "As it's run here, against 18 measured levels of s and p elements on a site (13 in Si or Ge), this method was 0.08 eV off on average, or 9% of the gap (36% at worst), and mostly too high, where guessing mid-gap is 32% off. That passed our mark. The tests of the method as it's run here weren't blind: the calculation, and our rules for which values count, were refined after results on those cases had been seen, though nothing was fitted to them."}, "values": {"host_band_gap_eV": 1.86, "stable_charges": [2, 1, 0, -2], "further_charges_may_be_stable": true, "transition_levels": [{"charges": "+2/+1", "above_valence_band_eV": 0.74, "below_conduction_band_eV": 1.13}, {"charges": "+1/0", "above_valence_band_eV": 0.76, "below_conduction_band_eV": 1.1}, {"charges": "0/-2", "above_valence_band_eV": 0.82, "below_conduction_band_eV": 1.05}]}}, "DD-RSH-CAM": {"method": {"name": "DD-RSH-CAM supercell at one k-point, with the atoms relaxed from where r²SCAN+rVV10 left them after a search in PBEsol, and corrected for its size, with r²SCAN+rVV10's changes of energy in a larger supercell of 108 atoms at four k-points", "program": "Our DFT code, after the semilocal runs in VASP 6.6.1, with our own scripts for the search, the relaxations and the size correction", "known_error": "As it's run here, against 16 measured levels of s and p elements on a site (13 in Si or Ge), this method was 0.10 eV off on average, or 10% of the gap (42% at worst), and mostly too high, where guessing mid-gap is 31% off. That passed our mark. It gave no value for 2 more. The tests of the method as it's run here weren't blind: the calculation, and our rules for which values count, were refined after results on those cases had been seen, though nothing was fitted to them."}, "values": {"host_band_gap_eV": 2.07, "stable_charges": [2, 1, 0, -2], "further_charges_may_be_stable": true, "transition_levels": [{"charges": "+2/+1", "above_valence_band_eV": 0.88, "below_conduction_band_eV": 1.19}, {"charges": "+1/0", "above_valence_band_eV": 0.93, "below_conduction_band_eV": 1.14}, {"charges": "0/-2", "above_valence_band_eV": 0.95, "below_conduction_band_eV": 1.11}]}}}, "agreement": "The functionals r²SCAN+rVV10, HSE06 and DD-RSH-CAM agree that this defect can turn positive (a donor level) or negative (an acceptor level), but not on its charges: in r²SCAN+rVV10 it is stable at a charge of +2, +1 and −2; in HSE06 and DD-RSH-CAM at +2, +1, 0 and −2. A level counts here however deep it is, and needn't dope the crystal. Further charges may be stable in each. Of the levels that can be compared, (+2/+1) differs most: r²SCAN+rVV10, HSE06 and DD-RSH-CAM put it 31%, 40% and 43% of the way up their gaps, and differ by 12% of the gap. These results aren't independent: the hybrids start from r²SCAN+rVV10's structures and spins, or from each other's, and try no other charge, and r²SCAN+rVV10 takes HSE06's band edges.", "formation_energy_from_the_elements_in_mid_gap": {"about": "The guest comes from its element at 0 K, and any atom that it replaces returns to its own, so no compound limits their chemical potentials. The Fermi level is in the middle of HSE06's gap, and each method has its own lowest charge there. The elements have r²SCAN's structures and magnetic orders in each method, but for weak moments and moves worth under 0.05 eV, and any change that r²SCAN found in a larger supercell is added in each. Unless it's noted otherwise, the r²SCAN and rev-vdW-DF2 values are VASP's, shifted by our DFT code's difference from it on single points in r²SCAN. The HSE06 value comes from the same code and supercells as its levels, with no dispersion forces. The rev-vdW-DF2 value comes from single points in VASP on r²SCAN's structures and spins, at each charge within 0.5 eV of the lowest in r²SCAN. HSE06's and rev-vdW-DF2's formation energies haven't been checked against measurements.", "r²SCAN+rVV10": {"program": "VASP, shifted towards our DFT code", "charge": -2, "energy_eV": 5.01}, "HSE06": {"program": "our DFT code", "charge": -2, "energy_eV": 5.19, "by_charge_with_fermi_level_at_valence_band_top_eV": {"+2": 3.92, "+1": 4.66, "0": 5.42, "−2": 7.05}}, "rev-vdW-DF2": {"program": "VASP, shifted towards our DFT code", "charge": -2, "energy_eV": 4.67}, "agreement": {"on_the_sign": "they agree", "spread_eV": 0.52, "spread_as_percent_of_the_mean_size": 10}}, "explaining_quantities": {"about": "These are for the first supercell, and the charges that came out stable, except those whose energy is only an estimate. Each functional relaxes from the last one's structure, and stops once it's predicted to gain under 8 meV more (16 in r²SCAN, after its first step), so distances may be a few hundredths of an Å off its own minimum, or still the last one's. One k-point can split bonds that should be equal, by as much as 6% for a soft centre in a narrow gap, and so a splitting of that size doesn't show a real distortion. A guest's move off its site may be false too. Orbitals are Kohn–Sham ones at the supercell's one k-point, which misses the band edges, and count from that functional's own valence-band top with no correction for the cell's charge, so they aren't transition levels. The nearest atoms needn't all be bonded.", "host_band_edges_on_r²SCAN+rVV10's_structure_with_the_mean_potentials_aligned": {"r²SCAN+rVV10": {"valence_band_top_eV": 0.0, "conduction_band_bottom_eV": 1.35}, "HSE06": {"valence_band_top_eV": -0.3, "conduction_band_bottom_eV": 1.56}}, "host_static_permittivity_in_r²SCAN_principal_values": [5.4, 35.5, 35.5], "r²SCAN+rVV10": {"moments_and_shares": "within VASP's atomic spheres", "nearest_atoms_of_the_replaced_atom_Å": {"Hf": [2.54, 2.54, 2.54]}, "by_charge": {"+2": {"nearest_atoms_Å": {"S": [1.86, 1.88], "Hf": [2.19, 2.24]}, "guest_off_its_site_Å": 2.14, "largest_move_of_a_host_atom_Å": 0.61, "the_cell's_moment_μB": 0, "highest_filled_orbital": {"eV": -0.25, "percent_on_the_guest": 0}, "lowest_empty_orbital": {"eV": 0.93, "percent_on_the_guest": 2}}, "+1": {"nearest_atoms_Å": {"S": [1.8], "Hf": [2.16, 2.17]}, "guest_off_its_site_Å": 1.51, "largest_move_of_a_host_atom_Å": 0.37, "the_cell's_moment_μB": 1, "moment_on_the_guest_μB": 0.28, "highest_filled_orbital": {"eV": -0.26, "percent_on_the_guest": 2}, "lowest_empty_orbital": {"eV": 0.62, "percent_on_the_guest": 21}}, "-2": {"nearest_atoms_Å": {"Hf": [2.07, 2.07, 2.07]}, "guest_off_its_site_Å": 0.5, "largest_move_of_a_host_atom_Å": 0.23, "the_cell's_moment_μB": 0, "highest_filled_orbital": {"eV": 0.44, "percent_on_the_guest": 20}, "lowest_empty_orbital": {"eV": 1.36, "percent_on_the_guest": 0}}}}, "HSE06": {"moments_and_shares": "Hirshfeld's and Voronoi's, in our DFT code", "nearest_atoms_of_the_replaced_atom_Å": {"Hf": [2.54, 2.54, 2.54]}, "by_charge": {"+2": {"nearest_atoms_Å": {"S": [1.85, 1.89], "Hf": [2.19, 2.24]}, "guest_off_its_site_Å": 2.14, "largest_move_of_a_host_atom_Å": 0.61, "the_cell's_moment_μB": 0, "highest_filled_orbital": {"eV": -0.28, "percent_on_the_guest": 0}, "lowest_empty_orbital": {"eV": 1.45, "percent_on_the_guest": 4}}, "+1": {"nearest_atoms_Å": {"S": [1.81], "Hf": [2.16, 2.16]}, "guest_off_its_site_Å": 1.49, "largest_move_of_a_host_atom_Å": 0.37, "the_cell's_moment_μB": 1, "moment_on_the_guest_μB": 0.42, "highest_filled_orbital": {"eV": -0.28, "percent_on_the_guest": 2}, "lowest_empty_orbital": {"eV": 1.11, "percent_on_the_guest": 30}}, "0": {"nearest_atoms_Å": {"S": [1.89], "Hf": [2.12, 2.12, 2.25]}, "guest_off_its_site_Å": 1.37, "largest_move_of_a_host_atom_Å": 0.4, "the_cell's_moment_μB": 0, "highest_filled_orbital": {"eV": 0.22, "percent_on_the_guest": 35}, "lowest_empty_orbital": {"eV": 2.11, "percent_on_the_guest": 1}}, "-2": {"nearest_atoms_Å": {"Hf": [2.06, 2.06, 2.06]}, "guest_off_its_site_Å": 0.5, "largest_move_of_a_host_atom_Å": 0.23, "the_cell's_moment_μB": 0, "highest_filled_orbital": {"eV": 0.44, "percent_on_the_guest": 30}, "lowest_empty_orbital": {"eV": 1.87, "percent_on_the_guest": 0}}}}, "DD-RSH-CAM": {"moments_and_shares": "Hirshfeld's and Voronoi's, in our DFT code", "nearest_atoms_of_the_replaced_atom_Å": {"Hf": [2.54, 2.54, 2.54]}, "by_charge": {"+2": {"nearest_atoms_Å": {"S": [1.85, 1.9], "Hf": [2.19, 2.24]}, "guest_off_its_site_Å": 2.14, "largest_move_of_a_host_atom_Å": 0.62, "the_cell's_moment_μB": 0, "highest_filled_orbital": {"eV": -0.29, "percent_on_the_guest": 0}, "lowest_empty_orbital": {"eV": 1.66, "percent_on_the_guest": 4}}, "+1": {"nearest_atoms_Å": {"S": [1.81], "Hf": [2.16, 2.17]}, "guest_off_its_site_Å": 1.49, "largest_move_of_a_host_atom_Å": 0.37, "the_cell's_moment_μB": 1, "moment_on_the_guest_μB": 0.43, "highest_filled_orbital": {"eV": -0.28, "percent_on_the_guest": 2}, "lowest_empty_orbital": {"eV": 1.37, "percent_on_the_guest": 29}}, "0": {"nearest_atoms_Å": {"S": [1.89], "Hf": [2.12, 2.13, 2.26]}, "guest_off_its_site_Å": 1.38, "largest_move_of_a_host_atom_Å": 0.4, "the_cell's_moment_μB": 0, "highest_filled_orbital": {"eV": 0.26, "percent_on_the_guest": 35}, "lowest_empty_orbital": {"eV": 2.32, "percent_on_the_guest": 1}}, "-2": {"nearest_atoms_Å": {"Hf": [2.07, 2.07, 2.07]}, "guest_off_its_site_Å": 0.5, "largest_move_of_a_host_atom_Å": 0.23, "the_cell's_moment_μB": 0, "highest_filled_orbital": {"eV": 0.46, "percent_on_the_guest": 34}, "lowest_empty_orbital": {"eV": 2.08, "percent_on_the_guest": 0}}}}}, "structure": {"host": {"relaxed_in": "r²SCAN+rVV10", "relaxed_by": "our DFT code", "cell": {"a": 3.63, "c": 5.88}, "sites": [["Hf", "1a", 0, 0, 0], ["S", "2d", "1/3", "2/3", 0.2446]], "starting_structure": "a calculated one from the Materials Project"}, "defect_in_r²SCAN+rVV10": {"supercell_vectors_Å": [[10.891, 0.0, 0.0], [5.446, 9.432, 0.0], [0.0, 0.0, 11.76]], "the_16_nearest_atoms_from_the_guest_by_charge_Å": {"+2": [["S", 1.48, 0.61, 0.93], ["S", 0.17, -0.43, -1.83], ["Hf", 0.11, 2.01, -0.86], ["Hf", -1.61, -1.55, -0.18], ["Hf", 1.88, -1.59, -0.3], ["S", 0.15, -2.72, 1.24], ["S", -3.37, -0.42, -1.61], ["S", 0.03, 3.67, 0.96], ["S", -1.9, 2.8, -1.93], ["Hf", 3.63, 1.66, -0.43], ["S", 2.05, 2.9, -1.95], ["S", 3.67, -0.48, -1.75], ["S", 0.05, -0.43, 4.08], ["Hf", -3.77, 1.78, -0.55], ["S", -1.69, -3.52, -1.69], ["S", 1.84, -3.61, -1.76]], "+1": [["S", -1.11, -0.64, -1.26], ["Hf", 0.58, -2.08, 0.02], ["Hf", -1.51, 1.55, 0.0], ["Hf", 2.1, 1.21, -0.22], ["S", 2.35, -0.94, -1.54], ["S", 0.36, 2.51, -1.54], ["S", -3.18, 0.33, 1.46], ["S", -1.31, -2.92, 1.46], ["Hf", -3.22, -1.85, 0.16], ["S", 2.33, -2.93, 1.48], ["S", -1.39, 3.48, 1.47], ["S", 3.89, 0.25, 1.37], ["S", 2.16, 3.25, 1.36], ["S", 0.38, -4.04, -1.48], ["S", -3.32, 2.36, -1.48], ["S", 0.42, 0.25, -4.44]], "-2": [["Hf", -1.63, 0.95, -0.82], ["Hf", 0.0, -1.89, -0.83], ["Hf", 1.64, 0.95, -0.82], ["S", 1.87, -1.07, -2.38], ["S", -1.86, -1.08, -2.38], ["S", 0.01, 2.15, -2.38], ["S", 3.64, 0.0, 0.52], ["S", -3.64, 0.0, 0.51], ["S", -1.82, -3.15, 0.52], ["S", 1.82, 3.15, 0.52], ["S", 1.82, -3.15, 0.51], ["S", -1.82, 3.16, 0.51], ["S", -1.81, -1.04, 3.51], ["S", 1.81, -1.04, 3.51], ["S", 0.0, 2.1, 3.51], ["Hf", -3.6, -2.08, -0.89]]}}}, "notes": {"on all the methods": ["Charges from +2 to −2 were calculated, in a supercell of 54 atoms whose images lie 10.9 Å apart. There, at one mean-value k-point, away from Γ, VASP relaxed 84 defect structures with PBEsol, and then, with r²SCAN+rVV10, the best at each charge that the defect held. A relaxation stops, often at its first step in the second functional, once it is predicted to gain under 4 meV more in the first or 8 meV in the second (16 after its first step), and that gain is counted. One that runs out of steps may have up to 50 meV left. The size correction (after Kumagai and Oba) uses a static permittivity of 5 to 36 by axis. Of the structures in PBEsol, 52 began from random distortions, at charges of +2, +1, 0, −1 and −2, and nine of these came to no usable end. Where PBEsol left other forms near the best there, the lowest few were relaxed in r²SCAN+rVV10 too. Last, eight in PBEsol began from the best structure of a nearby charge. That stage found no clearly lower state that is counted.", "At a charge of +2 it has moved so far that it is really an interstitial beside a vacancy.", "Only the nearest neighbours are listed, so longer bonds may be left out.", "Every value leaves out spin–orbit coupling, which in r²SCAN+rVV10 hardly changes the host's gap.", "The host was relaxed with its symmetry kept. On a coarser k-mesh that both codes took, VASP's gap with the supercell's PAW files differs from our DFT code's in HSE06 by −0.019 eV (−1.0%), and in DD-RSH-CAM by −0.070 eV (−3.4%). The conduction-band bottom is set by our DFT code's gap, so depths below it from VASP's cells would change by as much against VASP's own.", "DD-RSH-CAM's share of exact exchange comes from the electronic permittivity in r²SCAN, and wasn't made self-consistent. Fitted to the screening in the random-phase approximation on r²SCAN's bands, its inverse range is 1.31 Å⁻¹.", "The search can still miss a lower structure. In 91 settled defects of a random sample, twelve further random starting structures at each charge that they held lowered the least energy at some Fermi level by over 0.1 eV in 11, in r²SCAN's first supercell. The median of those falls was 0.4 eV (17% of the gap), and the largest 1.9 eV. Counting unstable charges too, 27 of 424 states fell by over 0.1 eV. This record's values include no such further random structures.", "To scale any error here, 0.1 eV is 5.4% of this crystal's gap in HSE06. The tests and other runs of ours that the methods' notes cite mostly used earlier builds of the programs."], "on r²SCAN+rVV10": ["Aligned by the mean electrostatic potential, HSE06's valence-band top lies 0.30 eV below r²SCAN+rVV10's, and its conduction-band bottom 0.20 eV above r²SCAN+rVV10's, whose gap is 1.35 eV with the supercell's settings. Unless it is said below, a deep level stays put while those edges move, so its depth changes by that edge's shift.", "With r²SCAN+rVV10, VASP also relaxed the states that are stable or nearly so in a larger supercell, of 108 atoms whose images lie 13.9 Å apart, and corrected them likewise. That changed their energies by −0.18 eV at +2, −0.05 eV at +1, +0.06 eV at 0, −0.11 eV at −1, −0.06 eV at −1 with the hole trapped and −0.31 eV at −2. In that cell they and the perfect crystal were last relaxed with four k-points in place of one, which by itself changed their energies by up to 0.01 eV, except that a state with a trapped or a widely spread carrier kept one, and takes that change from a state without it. The results include those changes, while the structures and the relaxation that follows a capture are the first cell's. Any other charge takes the change of the nearest one that was repeated without a trapped carrier. Counting from the valence-band top, the first cell alone gave (+2/+1) at 0.44 eV; (+1/0) at 0.68 eV; (0/−1) at 0.84 eV; (−1/−2) at 0.91 eV. A still larger cell might move (+2/+1) and the formation energy by up to as much again, either way.", "The level (+1/−2) takes more than one electron at once, but there the charge 0 lies 0.06 eV higher and −1 lies 0.01 eV higher, so near that a negative U isn't shown.", "At a charge of −2, it has 3 Hf at 2.07 Å, where S had 3 Hf at 2.54 Å, and lies 0.5 Å off the site. At a charge of +1, with one unpaired electron and 47% of the atoms' spin on one C, it has 1 S at 1.80 Å and 3 Hf at 2.16 to 2.43 Å, where S had 3 Hf at 2.54 Å, and lies 1.5 Å off the site. At a charge of +2, it has 2 S at 1.86 to 1.88 Å and 2 Hf at 2.19 to 2.24 Å, where S had 3 Hf at 2.54 Å (of which 1 Hf is now 4.21 Å away), and lies 2.1 Å off the site.", "At a charge of +1 the defect can capture an electron from the conduction-band bottom, which frees 1.07 eV. The atoms then move, by 2.7 amu^½ Å in mass-weighted distance, and give 0.49 eV to phonons, so the emission peaks at 0.58 eV. Of that relaxation, 0.21 eV is the correction for the cell's size, mostly for the ions' polarisation beyond it. The motion and its forces are only those within the cell. By the forces that set off that motion, the phonons' mean energy is 37 meV, and so the Huang–Rhys factor is 13. That makes the band 0.32 eV wide at half its height in the cold, and 0.40 eV at 300 K. The two states' parabolas cross 0.17 eV up, which is the classical barrier to capture without light. Any error in HSE06's gap passes into these energies. This capture is at the level (+1/0), 0.79 eV above the valence-band top and 1.07 eV below the conduction-band bottom. That isn't among the levels above, since the state at a charge of 0 misses being stable by 0.06 eV where it comes nearest. In that state, it has 1 S at 1.88 Å and 3 Hf at 2.13 to 2.25 Å, where S had 3 Hf at 2.54 Å, and lies 1.4 Å off the site. Stiff modes rule the phonons' mean energy, so the Huang–Rhys factor is a lower bound. In our tests of an earlier version of this method in GaN, emission peaks were 0.15 to 0.9 eV too low, or 4 to 26% of its gap.", "The chemical potentials rest on energies at 0 K in r²SCAN+rVV10, by our DFT code, of the elements, the host and any competing phases, each relaxed within its symmetry and searched for lower magnetic states in small cells. Those phases were picked from lists of known and predicted crystals by earlier calculations and learned potentials' estimates, so one may have been missed. Unmeasured cells that seem to be only the host with a little of the guest weren't counted.", "The potentials depend on a compound of which our lists have no measured structure. If it isn't really so stable, the defect would usually cost less."], "on HSE06": ["Our DFT code then relaxed the perfect cell and six of the defect's structures in HSE06, on the same lattice but without dispersion forces. The perfect cell's atoms moved by up to 0.01 Å, which gained 0.01 eV, and the defect's structures were given the same moves beforehand. The valence-band top and the gap of 1.86 eV are HSE06's by our DFT code for the crystal's own cell, whose atoms were relaxed likewise, but on a k-mesh and with its symmetry kept. That widened the gap by 0.01 eV.", "At each structure's end our DFT code searched for a lower electronic state, with the net spin free. The atoms were held in that search, so it can miss a state that is lower only once they have moved. For the states that count it found none more than 0.03 eV lower.", "With r²SCAN+rVV10, VASP also relaxed the states that are stable or nearly so in a larger supercell, of 108 atoms whose images lie 13.9 Å apart, and corrected them likewise. That changed their energies by −0.18 eV at +2, −0.05 eV at +1, +0.06 eV at 0, −0.11 eV at −1 and −0.31 eV at −2. In that cell they and the perfect crystal were last relaxed with four k-points in place of one, which by itself changed their energies by up to 0.01 eV, except that a state with a trapped or a widely spread carrier kept one, and takes that change from a state without it. HSE06 wasn't run in that cell, and its energies at those charges are given the same changes. A still larger cell might move a level by up to as much again, either way. Any other charge takes the change of the nearest one that was repeated without a trapped carrier. Where its own hole is spread and not trapped, that state takes the change of the one without it.", "As the Fermi level rises through the gap, the defect's charge goes from +2 to +1, then 0, then −2. (+2/+1) lies 0.74 eV above the valence-band top and 1.13 eV below the conduction-band bottom. (+1/0) lies 0.76 eV above the valence-band top and 1.10 eV below the conduction-band bottom. (0/−2) lies 0.82 eV above the valence-band top and 1.05 eV below the conduction-band bottom. It takes more than one electron at once, but there the charge −1 lies 0.08 eV higher, so near that a negative U isn't shown.", "Counting from the valence-band top, the study from r²SCAN+rVV10's energies, in HSE06's gap of 1.85 eV on r²SCAN's structure, has (+2/+1) at 0.57 eV; (+1/−2) at 0.73 eV.", "At a charge of −2, it has 3 Hf at 2.06 Å, where S had 3 Hf at 2.55 Å, and lies 0.5 Å off the site. At a charge of 0, it has 1 S at 1.89 Å and 3 Hf at 2.12 to 2.25 Å, where S had 3 Hf at 2.55 Å, and lies 1.4 Å off the site. At a charge of +1, with one unpaired electron and 42% of the atoms' spin on one C, it has 1 S at 1.81 Å and 3 Hf at 2.16 to 2.45 Å, where S had 3 Hf at 2.55 Å, and lies 1.5 Å off the site. At a charge of +2, it has 2 S at 1.85 to 1.89 Å and 2 Hf at 2.19 to 2.24 Å, where S had 3 Hf at 2.55 Å (of which 1 Hf is now 4.23 Å away), and lies 2.1 Å off the site.", "The defect's own relaxation in HSE06 gained 0.02 eV at +2, 0.02 eV at +1, 0.02 eV at 0, 0.03 eV at −1 and 0.02 eV at −2.", "The following capture's numbers are only for information, and aren't settled, since one of its two states isn't counted as stable. At a charge of 0 the defect can capture an electron from the conduction-band bottom, which frees 0.97 eV. Its luminescence isn't settled, since with the atoms held the charge of −1 didn't stay on the defect, so these numbers are only for information. The atoms then move, by 9.6 amu^½ Å in mass-weighted distance, and give 1.06 eV to phonons, which is more than that, so it gives off no light. Of that relaxation, 0.05 eV is the correction for the cell's size, mostly for the ions' polarisation beyond it. The motion and its forces are only those within the cell. By the forces that set off that motion, the phonons' mean energy is 4 meV, and so the Huang–Rhys factor is 251. The two states' parabolas cross 0.00 eV up, which is the classical barrier to capture without light. Any error in HSE06's gap passes into these energies. This capture is at the level (0/−1), 0.90 eV above the valence-band top and 0.97 eV below the conduction-band bottom. That isn't among the levels above, since the state at a charge of −1 misses being stable by 0.08 eV where it comes nearest. In that state, with one unpaired electron and 52% of the atoms' spin on one C, it has 3 Hf at 2.14 Å, where S had 3 Hf at 2.55 Å, and lies 0.5 Å off the site.", "The charge +1 is stable by only 0.01 eV, which is within this method's error, so it may not be stable at all."], "on DD-RSH-CAM": ["Our DFT code then relaxed the perfect cell and six of the defect's structures in DD-RSH-CAM, on the same lattice but without dispersion forces. The perfect cell's atoms moved by up to 0.01 Å, which gained 0.02 eV, and the defect's structures were given the same moves beforehand. The valence-band top and the gap of 2.07 eV are DD-RSH-CAM's by our DFT code for the crystal's own cell, whose atoms were relaxed likewise, but on a k-mesh and with its symmetry kept. That hardly changed the gap. DD-RSH-CAM's share of exact exchange falls from 100% at short range to 13% at long range, which is the inverse of the crystal's electronic permittivity, and is half way between at 0.4 Å. Where a band edge is made of d levels whose shell isn't full, DD-RSH-CAM's gap can be far too wide: by 1 to 3 eV in the monoxides from MnO to NiO (Liu et al., 2020, J. Phys.: Condens. Matter 32, 015502). In our tests it is 0.7 eV too wide in TiO₂, whose shell is empty, and in LiCoO₂, whose cobalt has no moment, it is 6.5 eV where HSE06 gives 4.2.", "At each structure's end our DFT code searched for a lower electronic state, with the net spin free. The atoms were held in that search, so it can miss a state that is lower only once they have moved. For the states that count it found none more than 0.03 eV lower.", "With r²SCAN+rVV10, VASP also relaxed the states that are stable or nearly so in a larger supercell, of 108 atoms whose images lie 13.9 Å apart, and corrected them likewise. That changed their energies by −0.18 eV at +2, −0.05 eV at +1, +0.06 eV at 0, −0.11 eV at −1 and −0.31 eV at −2. In that cell they and the perfect crystal were last relaxed with four k-points in place of one, which by itself changed their energies by up to 0.01 eV, except that a state with a trapped or a widely spread carrier kept one, and takes that change from a state without it. DD-RSH-CAM wasn't run in that cell, and its energies at those charges are given the same changes. A still larger cell might move a level by up to as much again, either way. Any other charge takes the change of the nearest one that was repeated without a trapped carrier. Where its own hole is spread and not trapped, that state takes the change of the one without it.", "As the Fermi level rises through the gap, the defect's charge goes from +2 to +1, then 0, then −2. (+2/+1) lies 0.88 eV above the valence-band top and 1.19 eV below the conduction-band bottom. (+1/0) lies 0.93 eV above the valence-band top and 1.14 eV below the conduction-band bottom. (0/−2) lies 0.95 eV above the valence-band top and 1.11 eV below the conduction-band bottom. It takes more than one electron at once, but there the charge −1 lies 0.06 eV higher, so near that a negative U isn't shown.", "Counting from the valence-band top, the study from r²SCAN+rVV10's energies, in HSE06's gap of 1.9 eV, has (+2/+1) at 0.57 eV; (+1/−2) at 0.73 eV. That puts (+2/+1) 1.28 eV and (+1/−2) 1.13 eV below HSE06's conduction-band bottom.", "At a charge of −2, it has 3 Hf at 2.07 Å, where S had 3 Hf at 2.55 Å, and lies 0.5 Å off the site. At a charge of 0, it has 1 S at 1.89 Å and 3 Hf at 2.12 to 2.26 Å, where S had 3 Hf at 2.55 Å, and lies 1.4 Å off the site. At a charge of +1, with one unpaired electron and 43% of the atoms' spin on one C, it has 1 S at 1.81 Å and 3 Hf at 2.16 to 2.45 Å, where S had 3 Hf at 2.55 Å, and lies 1.5 Å off the site. At a charge of +2, it has 2 S at 1.85 to 1.90 Å and 2 Hf at 2.19 to 2.24 Å, where S had 3 Hf at 2.55 Å (of which 1 Hf is now 4.22 Å away), and lies 2.1 Å off the site.", "The defect's own relaxation in DD-RSH-CAM gained 0.01 eV at +2, 0.02 eV at +1, 0.01 eV at 0, 0.02 eV at −1 and 0.01 eV at −2.", "The following capture's numbers are only for information, and aren't settled, since one of its two states isn't counted as stable. At a charge of 0 the defect can capture an electron from the conduction-band bottom, which frees 1.05 eV. Its luminescence isn't settled, since with the atoms held the charge of −1 didn't stay on the defect, so these numbers are only for information. The atoms then move, by 9.6 amu^½ Å in mass-weighted distance, and give 1.03 eV to phonons, so the emission peaks at 0.03 eV. Of that relaxation, 0.05 eV is the correction for the cell's size, mostly for the ions' polarisation beyond it. The motion and its forces are only those within the cell. By the forces that set off that motion, the phonons' mean energy is 4 meV, and so the Huang–Rhys factor is 253. That makes the band 0.15 eV wide at half its height in the cold, and 0.54 eV at 300 K. The two states' parabolas cross 0.00 eV up, which is the classical barrier to capture without light. Any error in DD-RSH-CAM's gap passes into these energies. This capture is at the level (0/−1), 1.01 eV above the valence-band top and 1.05 eV below the conduction-band bottom. That isn't among the levels above, since the state at a charge of −1 misses being stable by 0.06 eV where it comes nearest. In that state, with one unpaired electron and 53% of the atoms' spin on one C, it has 3 Hf at 2.15 Å, where S had 3 Hf at 2.55 Å, and lies 0.5 Å off the site.", "The charge +1 is stable by only 0.03 eV, which is within this method's error, so it may not be stable at all."]}, "run_times": ["HSE06 single point, with a search for lower states, in our DFT code, 2 runs (54 atoms): 843 to 846 s each on 8 vCPUs (AMD EPYC, Intel Xeon).", "HSE06 relaxation, with a search for lower states, in our DFT code, 7 runs (54 atoms): 204 to 1,119 s each on 8 vCPUs (AMD EPYC, Intel Xeon).", "HSE06 band edges of the host in our DFT code, 2 runs (3 atoms): 14 to 30 s each on 16 vCPUs (Intel Xeon).", "HSE06 relaxation of the host's own cell in our DFT code (3 atoms): 13 s on 8 vCPUs (Intel Xeon).", "DD-RSH-CAM single point, with a search for lower states, in our DFT code, 2 runs (54 atoms): 966 to 1,031 s each on 8 vCPUs (AMD EPYC, Intel Xeon).", "DD-RSH-CAM relaxation, with a search for lower states, in our DFT code, 7 runs (54 atoms): 452 to 3,145 s each on 8 vCPUs (AMD EPYC, Intel Xeon).", "DD-RSH-CAM band edges of the host in our DFT code, 2 runs (3 atoms): 13 to 16 s each on 16 vCPUs (AMD EPYC, Intel Xeon).", "DD-RSH-CAM relaxation of the host's own cell in our DFT code (3 atoms): 11 s on 8 vCPUs (AMD EPYC).", "HSE06 single point of a reference in our DFT code, 2 runs (4 to 32 atoms): 16 to 67 s each on 8 vCPUs (AMD EPYC).", "r²SCAN+rVV10 single point, with a search for lower states, in our DFT code, 4 runs (54 atoms): 68 to 119 s each on 8 vCPUs (AMD EPYC, Intel Xeon).", "r²SCAN+rVV10 single point of a reference in our DFT code, 2 runs (4 to 32 atoms): 4 to 6 s each on 8 vCPUs (AMD EPYC).", "G₀W₀ of the host in our DFT code (3 atoms): 38 s on 16 vCPUs (Intel Xeon).", "G₀W₀ of a doped supercell in our DFT code (54 atoms): 73 s on 16 vCPUs (AMD EPYC)."]}